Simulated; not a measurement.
{"formula": "Mo0.85Ru0.15S2", "space_group": "R3m", "property": "random alloy", "of": {"alloy": "Mo1-xRuxS2", "x": 0.15}, "method": {"name": "r²SCAN+rVV10 on a special quasirandom cell of 60 atoms, at 0 K and without the entropy of mixing; the gap is HSE06's without spin–orbit coupling, from that cell's highest filled level to its lowest empty one", "program": "The DFT code, and icet 4.0 for the arrangement", "known_error": "In our tests on 13 compounds of Ru, Rh or Os without moments, to which it gave under 2.3 eV, HSE06's gap was always wider than the measured one, by 0.35 eV on average."}, "notes": ["The gap is that of one small arrangement, whose outermost levels may lie on a few atoms, so it can differ in a larger cell.", "In our tests two codes' mixing energies differed by up to 1.3 meV per atom, which here would be 0.03 eV in the interaction parameter.", "The cell holds only 3 Ru atoms, so it is a rough stand-in for a random alloy.", "The distances are means over each shared site's 6 nearest atoms.", "The formation energy is relative to bcc Mo, hcp Ru and orthorhombic S₈."], "structure": {"cell": {"a": 3.185, "c": 18.478}, "sites": [[{"Mo": 0.85, "Ru": 0.15}, "3a", 0, 0, 0], ["S", "3a", 0, 0, 0.2501], ["S", "3a", 0, 0, 0.4166]], "relaxed_in": "r²SCAN+rVV10", "starting_structure": "one between the relaxed MoS2 and RuS2, both begun in the structure of MoS2, which is a measured one from the Crystallography Open Database"}, "values": {"band_gap_eV": 0.7, "mixing_energy_meV_per_atom": 17.0, "interaction_parameter_eV_per_shared_site": 0.4, "formation_energy_eV_per_atom": -0.858, "density_g_per_cm3": 4.94, "volume_Å3_per_atom": 18.04, "volume_above_vegards_law_percent": 0.4, "mean_nearest_neighbour_distances_Å": {"Mo–S": 2.41, "Ru–S": 2.37}}, "ground_state": {"method": "r²SCAN+rVV10", "program": "dft", "energy_above_hull_meV_per_atom": 96}, "notes_on_the_results": {"notes": ["By a learned potential, RuS2 would distort in this structure and gain 52 meV per atom. Its energy and volume leave that out, while the alloy's cell was free to distort, so the mixing energy may be too low, and the departure from Vegard's law may be the distortion's.", "Among measured and predicted phases the hull is of MoS2 (P6_3/mmc) and RuS2 (Pa-3), and lies 79 meV per atom below the end members in this structure, from which the mixing energy is taken.", "Neither end member was found to have moments, and the cell was calculated without spin. Another cell, which was started with parallel spins on Ru, gave a mixing energy of 17.0 meV per atom, at x = 0.15.", "The structure is the supercell's average, in MoS2's symmetry, and the atoms lie up to 0.30 Å from its sites. A learned potential took the relaxation's first steps, and DFT finished it."]}, "run_times": {"this_property": ["r²SCAN+rVV10 single point (3 atoms, 196 k-points, spin-polarised): 3 s on 4 vCPUs (AMD EPYC).", "r²SCAN+rVV10 relaxation, 2 runs (3 atoms): 4 s (196 k-points, 8 steps) and 4 s (722 k-points, 3 steps) on 4 vCPUs (AMD EPYC).", "r²SCAN+rVV10 single point with band energies, 2 runs (3 atoms, 196 k-points): 3 s (bands at 38 k-points) and 4 s (bands at 151 k-points) on 4 vCPUs (AMD EPYC).", "The learned potential PET-MAD, first guess at the structure, which DFT may not use (3 atoms): 15 s on 4 vCPUs (AMD EPYC).", "r²SCAN+rVV10 single point, 7 runs: from 5 s (3 atoms, 784 k-points, light settings) to 12 s (3 atoms, 784 k-points, spin-polarised, light settings) on 4 vCPUs (Intel Xeon), summing to 65 s.", "r²SCAN+rVV10 single point, 4 runs: from 4 s (6 atoms, 392 k-points, spin-polarised, light settings) to 7.6 min (60 atoms, 180 k-points) on 16 vCPUs, summing to 15 min.", "r²SCAN+rVV10 relaxation, 6 runs: from 6 s (3 atoms, 864 k-points, spin-polarised, 8 steps) to 13 min (60 atoms, 48 k-points, spin-polarised, 6 steps) on 16 vCPUs, summing to 25 min.", "r²SCAN+rVV10 relaxation, 5 runs (3 atoms): from 8 s (256 k-points, spin-polarised, 3 steps) to 18 s (338 k-points, spin-polarised, 7 steps) on 4 vCPUs (Intel Xeon), summing to 60 s.", "r²SCAN+rVV10 single point with band energies (3 atoms, 864 k-points, bands at 396 k-points): 19 s on 4 vCPUs (Intel Xeon).", "r²SCAN+rVV10 single point with band energies, 3 runs (60 atoms, 3×3×3 k-mesh): from 57 s (bands at 45 k-points) to 5.3 min (bands at 120 k-points) on 16 vCPUs, summing to 10 min.", "The learned potential PET-OMat, relaxations of the shaken end members, with the choice of their supercell (60 atoms): 1.9 min on 4 vCPUs (AMD EPYC).", "icet and the learned potential PET-OMat, search for a special quasirandom structure, and its relaxation to start DFT from (60 atoms): 56 s on 4 vCPUs (AMD EPYC).", "r²SCAN+rVV10 relaxation, unconverged, 2 runs (60 atoms, 48 k-points, 6 steps): 1.9 min and 20 min (spin-polarised) on 16 vCPUs.", "HSE06 single point with band energies (60 atoms, 8 k-points, bands at 3 k-points): 3.4 min on 32 vCPUs (Intel Xeon).", "HSE06 single point (60 atoms, 8 k-points): 1.7 min on 32 vCPUs (Intel Xeon).", "Together these used 22 vCPU-hours.", "Its runs, timed or not, include those on its pure end members."]}}